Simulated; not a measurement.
{"formula": "Y3SbTe2", "space_group": "Immm", "property": "band gap", "method": {"name": "HSE06, without phonons or spin–orbit coupling, but for the values that name the coupling", "program": "dft", "known_error": "In our tests HSE06 closed several narrow gaps, of up to 0.3 eV, and an optical one of 0.75 eV. A zero can also be false where the real crystal has a lower symmetry."}, "notes": ["The calculation keeps the crystal's symmetry, so it could miss a gap that needs orbitals or charges to order, or atoms to pair."], "structure": {"cell": {"a": 4.353, "b": 6.149, "c": 13.082}, "sites": [["Y", "2a", 0, 0, 0], ["Y", "4i", 0, 0, 0.3407], ["Sb", "2d", 0.5, 0, 0.5], ["Te", "4j", 0.5, 0, 0.1691]], "relaxed_in": "r²SCAN+rVV10", "starting_structure": "a calculated one from the Alexandria database"}, "values": {"band_gap_eV": 0.0, "band_gap_with_spin_orbit_eV": 0.0}, "ground_state": {"method": "r²SCAN+rVV10", "program": "dft", "energy_above_hull_meV_per_atom": 5, "band_gap_eV": 0.0, "band_gap_with_spin_orbit_eV": 0.0, "magnetic_order": "none"}, "notes_on_the_results": {"notes": ["When HSE06 is made self-consistent with spin–orbit coupling, there is still no gap."]}, "run_times": {"this_property": ["HSE06 single point with band energies (6 atoms, 72 k-points, bands at 7 k-points): 72 s on 16 vCPUs (AMD EPYC).", "r²SCAN+SOC single point with band energies (6 atoms, 160 k-points, with a search for the band edges over many further k-points): 12 s on 16 vCPUs (AMD EPYC).", "HSE06+SOC single point with band energies (6 atoms, 72 k-points, bands at 4 k-points): 6.2 min on 16 vCPUs (AMD EPYC).", "r²SCAN single point, 2 runs (6 atoms): 6 s (48 k-points) and 14 s (480 k-points) on 4 vCPUs (AMD EPYC).", "r²SCAN single point with band energies (6 atoms, 243 k-points, bands at 220 k-points): 8 s on 16 vCPUs (AMD EPYC).", "Together these used 2.1 vCPU-hours."]}}